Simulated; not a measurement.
{"property": "formation energy and charge levels of a defect in a 2D semiconductor or insulator", "host": "monolayer PtSe₂ (1T)", "formula": "PtSe2", "defect": "W on a site of Pt", "symbol": "W_Pt", "series": ["Atoms on a site of Pt, in monolayer PtSe₂, with what is put in changing", "Monolayers with W on the site of a cation, with the host changing"], "method": "Plane-wave PAW DFT in our DFT code, on a free-standing monolayer that repeats only in its plane, with no symmetry and no vibrations. r²SCAN+rVV10 made 81 rough relaxations in a cell of 36 sites at one k-point, from different sites, remade bonds, random moves and net spins, and from the lowest neutral shapes among 120 relaxations in the learned potential PET-MAD and in another. r²SCAN+rVV10 relaxed the lowest few at each charge in the main cell of 75 sites at Γ, and HSE06, which has no dispersion here, relaxed the lowest few of those, and each charge's shape at the next. r²SCAN+rVV10 also tried HSE06's lowest. rev-vdW-DF2 relaxed only r²SCAN+rVV10's lowest, or failing that HSE06's. Each of these three functionals has its own lattice, which is held. Forces were brought under 0.025 eV/Å. The charges from −2 to +2 were tried. The screened hybrid is a single point on HSE06's structure. It is r²SCAN with a share of exact exchange that follows the sheet's calculated screening, from 6% at short range to 100% at long range. Spin–orbit coupling is only in the values that name it, which are single points with any moment along the normal. Each listed charge's lowest state in the main cell was tested by our DFT code's search for lower electronic states. A charged cell is corrected to a lone defect by our own form of the dielectric-slab correction (after Komsa and others, Phys. Rev. X 4, 031044), with r²SCAN+rVV10's static polarisabilities and the far atoms' potentials.", "lab_check_and_known_error": "This kind missed its lab check for levels, sites and ionisation energies, and passed it for the type of doping. The levels were measured by tunnelling in Mo and W dichalcogenides on substrates, while these sheets are free, and are themselves uncertain by 0.1 to 0.35 eV. With spin–orbit shifts added, HSE06's one-electron levels missed 21 measured depths by 0.30 eV on average (14% of the gap, against a mark of 10%), mostly by being shallower, and ordered 87% of clearly different pairs rightly. Its charge transition levels missed 12 by 0.29 eV (15%), the screened hybrid's by 0.27 (14%), and both ordered only 55% rightly. HSE06 had the measured type of doping in 24 of 26 cases, and the site, shape or spin in 10 of 14, some of them measured on thicker crystals, and two hosts' ionisation energies missed by 3% on average. Before doubtful measurements were set aside those were 25 of 29, 10 of 15 and, for three hosts, 6%. No formation energy was checked against a measurement. In r²SCAN+rVV10, and mostly in Mo and W dichalcogenides, a cell about twice as large moved formation energies and levels by 0.02 eV on average (under 1% of the mean energy or gap), though a shallow carrier's can move by 0.2. In that functional VASP repeated 49 formation energies to 0.02 eV on average (0.7% of their mean size), and 99 levels to under 0.01 eV (0.3% of the gap). In 59 cases from across this kind, a search with three times the starts found an HSE06 state that was over 0.1 eV lower (4% of a typical gap) at 10 of 195 charges, by up to 0.85 eV, though at none in a Mo or W dichalcogenide.", "definitions": "A defect counts as named while its guests stay near their sites and no other atom leaves its own by most of a bond. Other defects of the same atoms, such as swaps, weren't searched in full. Charge transition levels are thermodynamic, between the lowest shapes and spins found at each charge, and include the weakly screened energy of charging a sheet in vacuum. Of the band gaps, only the screened hybrid's and G₀W₀'s have that energy too, so a level just beyond another method's edge (a negative depth) can be inside a free sheet's gap. The screened hybrid's depths can be a few tenths of an eV too large, as its gap is mostly wider than G₀W₀'s and lacks spin–orbit coupling. A substrate or a dielectric would narrow the gap, and make donors and acceptors shallower. A carrier spreads over the cell if its mean weight on the outer half of the atoms is over 60% of that on all. A charge that is only such a carrier isn't counted, and a method that doesn't hold a charge has no value for its levels. A defect that is positive at mid-gap acts as a donor, and one that is negative as an acceptor, while a neutral one may still be a deep trap. There two charges are given where a level lies within 0.1 eV, and a neutral defect's spread carrier counts as given up. The screening length is 2π times the in-plane polarisability. One-electron levels are Kohn–Sham eigenvalues above that method's valence band, aligned by the far atoms with no charge correction. They're among the ten bands on either side of the last filled one, less those that spread over the cell. Without spin or spin–orbit coupling each holds two electrons. HSE06's solid reservoirs have r²SCAN+rVV10's cells, which are scaled to its own minimum unless they hold layers, chains or molecules. In a limit that is rich in one of the host's elements, the monolayer sets the other's, and no further compound is considered. A method in which the monolayer is unstable against its elements has no such limits. Heights count from the bent sheet, and nearest atoms are in Å from the defect's middle, with z along the normal. Moments are Hirshfeld's. A small v is a vacancy.", "notes": ["HSE06 suits metals poorly, so its formation energies that rest on metallic Pt are less sure, though the levels don't rest on that. In HSE06, r²SCAN+rVV10 and rev-vdW-DF2 that metal has a cohesion of about 4.9, 6.1 and 5.9 eV an atom.", "In HSE06 the level to the charge +2 lies well inside the valence band, and isn't listed.", "At the charge -2, HSE06 didn't hold a further electron at the defect."], "host_values": {"lattice_constants_Å": {"HSE06": [3.692], "r²SCAN+rVV10": [3.684], "rev-vdW-DF2": [3.719]}, "bonds_in_HSE06_Å": {"Pt–Se": [2.5]}, "band_gap_eV": {"HSE06": 1.98, "screened hybrid": 2.47, "r²SCAN+rVV10": 1.57, "rev-vdW-DF2": 1.3, "r²SCAN+rVV10 with spin–orbit coupling": 1.4, "G₀W₀ from r²SCAN, on HSE06's structure": 2.35}, "valence_band_from_the_vacuum_eV": {"HSE06": -6.13, "screened hybrid": -6.44, "r²SCAN+rVV10": -5.95, "rev-vdW-DF2": -5.86, "r²SCAN+rVV10 with spin–orbit coupling": -5.75}, "static_screening_length_in_r²SCAN+rVV10_Å": 45.9, "formation_energy_eV_per_formula_unit": {"HSE06": -1.55, "r²SCAN+rVV10": -1.06, "rev-vdW-DF2": -0.88}}, "formation_energy_when_neutral_eV": {"from bcc W and fcc Pt": {"HSE06": 1.47, "r²SCAN+rVV10": 1.29, "rev-vdW-DF2": 1.43}, "on the two limits": "They are lower bounds, since a guest's own compounds with the host's elements may form first, which can raise them by several eV.", "Pt-rich, with W from bcc W": {"HSE06": 1.47, "r²SCAN+rVV10": 1.29, "rev-vdW-DF2": 1.43}, "Se-rich, with W from bcc W": {"HSE06": -0.08, "r²SCAN+rVV10": 0.23, "rev-vdW-DF2": 0.55}}, "charge_with_the_Fermi_level_at_mid_gap": {"HSE06": "0", "screened hybrid": "0", "r²SCAN+rVV10": "0", "rev-vdW-DF2": "+1 or 0"}, "charges_stable_within_the_gap": {"HSE06": [1, 0, -1], "screened hybrid": [1, 0, -1]}, "charge_transition_levels": [{"transition": "(+1/0)", "from_the_vacuum_eV": {"HSE06": -5.47, "screened hybrid": -5.45, "r²SCAN+rVV10": -5.37, "rev-vdW-DF2": -5.25, "r²SCAN+rVV10 with spin–orbit coupling": -5.38}, "above_the_valence_band_eV": {"HSE06": 0.67, "screened hybrid": 1.0, "r²SCAN+rVV10": 0.58, "rev-vdW-DF2": 0.61, "r²SCAN+rVV10 with spin–orbit coupling": 0.37}, "below_the_conduction_band_eV": {"HSE06": 1.31, "screened hybrid": 1.48, "r²SCAN+rVV10": 0.99, "rev-vdW-DF2": 0.7, "r²SCAN+rVV10 with spin–orbit coupling": 1.03}}, {"transition": "(0/-1)", "from_the_vacuum_eV": {"HSE06": -4.61, "screened hybrid": -4.61, "r²SCAN+rVV10": -4.55, "rev-vdW-DF2": -4.49, "r²SCAN+rVV10 with spin–orbit coupling": -4.54}, "above_the_valence_band_eV": {"HSE06": 1.52, "screened hybrid": 1.83, "r²SCAN+rVV10": 1.4, "rev-vdW-DF2": 1.37, "r²SCAN+rVV10 with spin–orbit coupling": 1.21}, "below_the_conduction_band_eV": {"HSE06": 0.45, "screened hybrid": 0.64, "r²SCAN+rVV10": 0.17, "rev-vdW-DF2": -0.07, "r²SCAN+rVV10 with spin–orbit coupling": 0.19}}], "agreement_of_the_methods": "HSE06, r²SCAN+rVV10 and rev-vdW-DF2 agree on the sign of the formation energy from the elements, and span 0.18 eV, or 12% of the largest. HSE06, screened hybrid, r²SCAN+rVV10 and rev-vdW-DF2 agree on its charge at mid-gap, though a level lies close to there. From the vacuum, the 4 functionals' (+1/0) levels span 0.22 eV, or 11% of HSE06's gap. From the vacuum, the 4 functionals' (0/-1) levels span 0.12 eV, or 6% of HSE06's gap.", "states": [{"charge": 1, "method": "HSE06", "net_spin_μB": 1, "structure": "One W lies 0.07 Å along the normal and 0.48 Å sideways from a site of Pt, with 6 Se at 2.41, 2.50 (×2), 2.63 (×2) and 2.76 Å and 2 Pt at 3.20 Å.", "largest_moments_μB": ["W 0.86"], "Bader_charges_e": ["W +1.47"], "one_electron_levels_in_the_gap_eV": {"HSE06": ["0.05: up, filled, 59% on Se, 27% on W, 14% on Pt", "1.66: up, empty, 52% on Se, 26% on Pt, 22% on W", "1.74: up, empty, 55% on Se, 28% on Pt, 18% on W", "1.84: up, empty, 55% on Se, 31% on Pt, 14% on W", "1.89: up, empty, 58% on Se, 30% on Pt, 12% on W", "1.73 (×2): down, empty, 54% on Se, 32% on Pt, 14% on W", "1.81: down, empty, 59% on Se, 32% on Pt, 9% on W", "1.96: down, empty, 60% on Se, 34% on Pt, 6% on W"], "r²SCAN+rVV10 with spin–orbit coupling": ["0.10: filled", "1.01: empty", "1.06: empty", "1.10: empty", "1.16 (×2): empty", "1.23 (×2): empty", "1.31: empty"]}, "charge_correction_eV": 0.73, "nearest_atoms": ["W 0.00 0.00 0.10", "Se -2.10 1.21 -1.23", "Se 1.56 -0.90 1.70", "Se -2.17 -0.86 1.31", "Se -0.34 2.31 1.31", "Se 1.46 1.34 -1.43", "Se -0.43 -1.93 -1.43", "Pt 1.39 -2.89 0.05", "Pt 3.19 0.24 0.05", "Pt -2.20 3.38 0.01", "Pt -4.03 0.22 0.01", "Pt 1.44 3.44 -0.03", "Pt -2.26 -2.97 -0.03"]}, {"charge": 0, "method": "HSE06", "net_spin_μB": 2, "structure": "One W lies 0.30 Å sideways from a site of Pt, with 6 Se at 2.49 (×2), 2.60 (×2) and 2.66 (×2) Å and 1 Pt at 3.27 Å.", "largest_moments_μB": ["W 1.58", "Pt 0.05", "Pt 0.05"], "Bader_charges_e": ["W +1.43"], "one_electron_levels_in_the_gap_eV": {"HSE06": ["0.35: up, filled, 43% on W, 41% on Se, 16% on Pt", "0.41: up, filled, 49% on Se, 38% on W, 13% on Pt", "1.86: up, empty, 49% on Se, 28% on Pt, 23% on W", "1.93: up, empty, 62% on Se, 37% on Pt"], "r²SCAN+rVV10 with spin–orbit coupling": ["0.35: filled", "0.48: filled", "1.23: empty", "1.29 (×2): empty", "1.34: empty"]}, "nearest_atoms": ["W 0.00 0.00 0.00", "Se -0.13 2.32 1.29", "Se -1.94 1.28 -1.28", "Se 1.84 -0.77 1.50", "Se -0.25 -1.97 -1.50", "Se 1.80 1.30 -1.35", "Se -2.03 -0.91 1.35", "Pt 1.64 -2.83 0.00", "Pt -2.04 -2.98 -0.04", "Pt 3.61 0.27 0.05", "Pt -1.97 3.42 0.00", "Pt 1.71 3.42 -0.01", "Pt -3.82 0.23 0.01"]}, {"charge": -1, "method": "HSE06", "net_spin_μB": 3, "structure": "One W lies on a site of Pt, with 6 Se at 2.59 Å.", "largest_moments_μB": ["W 2.19", "Pt 0.05", "Pt 0.05", "Pt 0.05", "Pt 0.05", "Pt 0.05", "Pt 0.05"], "Bader_charges_e": ["W +1.32"], "one_electron_levels_in_the_gap_eV": {"HSE06": ["0.13 (×2): up, filled, 87% on Se, 11% on Pt", "0.73 (×3): up, filled, 48% on W, 38% on Se, 14% on Pt", "0.14 (×2): down, filled, 87% on Se, 11% on Pt"], "r²SCAN+rVV10 with spin–orbit coupling": ["0.16 (×2): filled", "0.58: filled", "0.68: filled", "0.78: filled"]}, "charge_correction_eV": 0.76, "nearest_atoms": ["W 0.00 0.00 0.00", "Se 0.00 -2.21 -1.35", "Se 1.92 1.11 -1.35", "Se -1.92 1.11 -1.35", "Se 0.00 2.21 1.36", "Se 1.92 -1.11 1.36", "Se -1.92 -1.11 1.36", "Pt -1.85 3.21 0.00", "Pt 1.85 -3.21 0.00", "Pt 3.71 0.00 0.00", "Pt 1.85 3.21 0.00", "Pt -1.85 -3.21 0.00", "Pt -3.71 0.00 0.00"]}], "lowest_neutral_shapes_of_the_search": [{"method": "r²SCAN+rVV10, roughly, in the small cell", "above_the_lowest_eV": 0.0, "net_spin_μB": 2, "structure": "One W lies 0.32 Å sideways from a site of Pt, with 6 Se at 2.49 (×2), 2.59 (×2), 2.65 and 2.67 Å and 1 Pt at 3.26 Å."}, {"method": "r²SCAN+rVV10, roughly, in the small cell", "above_the_lowest_eV": 0.13, "net_spin_μB": 2, "structure": "One W lies on a site of Pt, with 6 Se at 2.57 Å."}, {"method": "r²SCAN+rVV10, roughly, in the small cell", "above_the_lowest_eV": 0.15, "net_spin_μB": 0, "structure": "One W lies 0.06 Å along the normal and 0.50 Å sideways from a site of Pt, with 6 Se at 2.42, 2.47 (×2), 2.63 (×2) and 2.79 Å and 2 Pt at 3.19 Å."}], "run_times": ["r²SCAN+rVV10 single point in our DFT code (36 atoms): 16 s on 4 vCPUs (AMD EPYC).", "r²SCAN+rVV10 rough relaxations of the search, up to eight in turn, in our DFT code, 18 runs (36 atoms): 80 to 2,211 s each on 4 vCPUs (AMD EPYC, Intel Xeon).", "relaxations with a learned potential, and not DFT (36 atoms): 10 s on one shared H100.", "relaxations with the learned potential PET-MAD, and not DFT (36 atoms): 53 s on 16 vCPUs (Intel Xeon).", "r²SCAN+rVV10 single point in our DFT code, 6 runs (75 atoms): 33 to 118 s each on 16 vCPUs (AMD EPYC, Intel Xeon).", "r²SCAN+rVV10 relaxation in our DFT code, 12 runs (75 atoms): 73 to 781 s each on 16 vCPUs (AMD EPYC, AMD EPYC 9755, Intel Xeon).", "HSE06 single point in our DFT code (75 atoms): 15 s on one H200.", "HSE06 relaxation in our DFT code, 11 runs (75 atoms): 15 to 29 s each on one H100.", "HSE06 search for a lower electronic state in our DFT code, 4 runs (75 atoms): 24 to 38 s each on one H100.", "r²SCAN+rVV10 search for a lower electronic state in our DFT code, 5 runs (75 atoms): 190 to 2,110 s each on 16 vCPUs (AMD EPYC, Intel Xeon).", "screened hybrid single point in our DFT code (75 atoms): 23 s on one H200.", "screened hybrid single point with a search for a lower electronic state in our DFT code, 4 runs (75 atoms): 41 to 87 s each on one H100.", "rev-vdW-DF2 single point in our DFT code (75 atoms): 21 s on 16 vCPUs (AMD EPYC).", "rev-vdW-DF2 relaxation with a search for a lower electronic state in our DFT code, 4 runs (75 atoms): 152 to 292 s each on 16 vCPUs (Intel Xeon).", "r²SCAN+rVV10 spin–orbit single point in our DFT code (75 atoms): 12 s on one H100.", "r²SCAN+rVV10 spin–orbit single point with a search for a lower electronic state in our DFT code, 4 runs (75 atoms): 19 to 38 s each on one H100."]}